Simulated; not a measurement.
{"material": "amorphous SiO₂/largely crystalline HfO₂ with an oxide layer of 50% Mo and 50% Pr", "family": "dipole layers between amorphous silica and largely crystalline hafnia", "design": {"dopant": "Pr", "codopant": "Mo", "share": 50}, "added_cations_1e14_per_cm2": {"Mo": 3.63, "Pr": 3.63}, "method": "Learned potentials made this structure. NEP89 quenched the two films, and PET-MAD relaxed them, and then, with every mass set to 25 u, melted the middle of the stack at 5000 K, held it at 3200 K for 4.5 ps, cooled it to 1400 K in 9 ps and then to 100 K, and relaxed it. r²SCAN in our DFT code at 500 eV (PAW, Γ point, dipole correction) then relaxed it for up to 12 steps, towards 0.12 eV/Å. Atoms tagged 0 stayed where the potentials put them, and those tagged 2 moved as one body. The undoped stacks' and crystalline oxides' values were calculated beforehand in our DFT code, with the same PAW files. A threshold shift is the vacuum step of a blank, which is the same stack with a layer of HfO₂, less this stack's. The learned potential is poor for open 4f shells, so it melted La in place of Pr, and only the DFT relaxation tells the two apart. There Pr is trivalent, with its 4f electrons held in the core, so their levels are left out of the gap.", "check_against_measurements": "This method missed its check: for six elements, differences between mean shifts were 0.32 V off, where 0.25 was allowed and predicting no change gives 0.44. That supports a large change's direction, and not its size. The other quantities are unchecked. No measured shift was compared for Mo. No measured shift was compared for Pr.", "limits": "There is no silicon channel, gate metal or fixed charge, and the layer was put at the interface by hand. The potentials have no explicit long-range electrostatics. PET-MAD's energies favour large dipoles more than r²SCAN's do, so it probably exaggerates differences between layers. The slab's free faces can set its gap. The melt's height is fixed by an assumed volume for each oxide, which the added thickness mostly repeats.", "note": "This is one small glass. Its step scatters from glass to glass by 0.6 to 1.2 V, depending on the layer, so only the mean of many is a prediction. A state's shares are as our DFT code divides it among the atoms, and another division would give other shares.", "caution": "Some of these results are doubtful; see the notes after them.", "zero_of_the_shifts": "The blank only adds HfO₂ to HfO₂, which should shift nothing, yet its vacuum step lies 0.26 ± 0.05 V from that of the stack with no layer, for an unknown cause. So the zero of these shifts is unsure by about that much, and those from the blank were mostly more negative than the measured ones.", "threshold_shift_of_all_cells_V": {"mean": -0.447, "standard_error": 0.077, "cells": 127, "mean_from_the_stack_with_no_layer": -0.185}, "r2SCAN": {"vacuum_step_hafnia_less_silica_eV": 0.117, "slab_gap_eV": 1.781, "highest_filled_state_shares": {"Si": 0.0, "O": 0.92, "Hf": 0.08, "Pr": 0.0, "Mo": 0.0}, "lowest_empty_state_shares": {"Si": 0.01, "O": 0.39, "Hf": 0.02, "Pr": 0.01, "Mo": 0.58}, "threshold_shift_V": -0.513, "largest_force_left_eV_per_angstrom": 0.077, "dopants": {"Mo": {"effective_coordination_number": 4.08, "oxygen_bond_angstrom": 1.797, "share_of_its_oxygens_on_Si": 0.18, "share_of_its_oxygens_on_Hf": 0.59}, "Pr": {"effective_coordination_number": 6.53, "oxygen_bond_angstrom": 2.454, "share_of_its_oxygens_on_Si": 0.16, "share_of_its_oxygens_on_Hf": 0.76}}, "Si_O_Si_bridges": 44, "oxygens_on_one_Si": 8, "O_O_bonds": 0}, "structure_from_the_learned_potentials": {"cell_angstrom": [10.5, 10.5, 31.0], "elements": "Si O O Si Si Si Si O O Si Si O Si O O O O O O Si O O Si O O O O Si O Si O Si O O O O O O Si O O O Si O Si O Si Si O Si O Si Si O O Si O O O O O O O Si O Si O O O O O O O O O O Hf O O O O O O Hf Hf O Hf Hf Hf Hf O Hf O O Hf Hf Hf O O O O O O Hf Hf O O O O O O O Hf O O Hf O O O O O Hf O Hf O O O O O O O Hf O Hf O Hf Hf O O O Hf O Hf Hf Pr O O O O Mo O O Pr Mo O O Pr O O Mo O O O Pr O O O Mo O O", "tags": "11100111110010101000110110011010100010101011100001110010100110110111010111121121121111111211121121112122112111212211122121112212122112112111221111111111111111111111111111", "positions_angstrom": [[9.854, 1.588, 13.702], [4.194, 4.158, 10.779], [3.818, 5.578, 12.913], [3.596, 3.694, 6.574], [5.059, 10.08, 8.394], [4.233, 7.154, 12.779], [2.188, 2.917, 14.111], [7.964, 0.707, 11.066], [2.651, 0.924, 16.778], [3.096, 9.691, 13.282], [6.963, 6.134, 8.162], [6.933, 4.547, 8.452], [9.588, 0.656, 10.988], [4.485, 0.013, 5.184], [5.229, 7.256, 14.07], [4.47, 0.942, 7.698], [0.841, 2.021, 14.122], [0.477, 1.61, 7.841], [4.698, 9.013, 7.246], [1.615, 8.083, 7.033], [2.246, 3.571, 12.6], [10.405, 5.972, 9.248], [4.222, 6.594, 6.527], [10.339, 4.576, 11.339], [7.921, 3.664, 10.725], [10.227, 4.294, 7.184], [6.672, 10.283, 8.561], [6.831, 10.373, 11.832], [6.307, 0.986, 16.033], [5.058, 1.201, 6.181], [10.091, 2.154, 10.648], [3.952, 9.093, 5.783], [10.074, 10.32, 9.702], [4.401, 7.62, 5.246], [2.312, 8.982, 5.824], [0.42, 6.954, 6.961], [2.158, 10.001, 14.537], [8.428, 6.353, 7.459], [4.288, 3.083, 9.568], [5.656, 6.439, 7.27], [10.012, 0.384, 12.559], [4.059, 3.789, 8.122], [3.975, 0.48, 10.847], [3.426, 1.799, 10.093], [7.202, 3.246, 9.342], [4.502, 2.638, 5.73], [7.608, 0.792, 7.662], [0.862, 3.185, 7.658], [8.03, 2.126, 8.533], [6.567, 7.326, 11.022], [2.865, 0.059, 11.948], [0.816, 4.961, 10.104], [9.959, 5.845, 7.7], [2.048, 3.235, 6.558], [7.237, 6.184, 11.883], [10.395, 0.1, 8.095], [6.826, 7.102, 9.443], [1.39, 3.783, 9.085], [3.802, 5.15, 5.926], [4.236, 9.808, 9.744], [5.417, 0.609, 11.576], [8.996, 0.065, 7.233], [9.077, 2.854, 12.947], [3.053, 4.687, 11.783], [0.916, 9.347, 7.834], [9.336, 3.344, 11.429], [5.798, 2.543, 9.631], [7.01, 8.846, 11.398], [6.688, 1.162, 6.346], [2.083, 5.608, 10.867], [2.917, 7.122, 7.442], [4.947, 7.363, 11.359], [4.124, 7.079, 22.806], [1.723, 3.415, 21.185], [8.412, 4.902, 18.856], [6.825, 0.258, 25.816], [7.189, 6.284, 18.06], [8.291, 7.638, 19.241], [8.755, 6.034, 24.176], [9.254, 5.379, 21.138], [8.416, 7.134, 14.225], [10.019, 3.994, 23.435], [3.074, 3.351, 18.544], [7.847, 8.924, 20.691], [7.814, 2.617, 16.098], [1.355, 0.746, 21.714], [2.122, 8.038, 19.871], [4.906, 6.81, 21.061], [0.389, 2.337, 22.518], [5.353, 5.834, 24.686], [9.183, 7.76, 21.986], [5.646, 2.126, 22.811], [0.481, 6.357, 14.987], [3.666, 9.425, 24.644], [4.918, 9.5, 18.629], [10.407, 5.985, 22.786], [7.692, 7.612, 23.47], [9.57, 3.37, 17.013], [6.272, 2.858, 20.921], [2.045, 4.053, 15.295], [6.738, 4.835, 25.66], [6.315, 3.291, 15.002], [0.458, 7.535, 23.94], [5.585, 9.876, 24.626], [10.061, 6.214, 19.278], [1.296, 5.824, 17.983], [7.499, 2.7, 23.726], [9.373, 10.107, 20.868], [3.934, 4.836, 21.088], [1.634, 8.524, 21.638], [2.077, 2.497, 23.561], [1.074, 6.212, 20.618], [2.83, 0.569, 23.388], [6.151, 7.905, 24.796], [2.846, 7.747, 16.078], [2.085, 5.838, 16.207], [3.468, 6.581, 19.477], [6.471, 0.29, 23.008], [4.711, 4.121, 23.662], [6.62, 5.671, 22.506], [3.599, 6.566, 25.188], [3.002, 4.152, 22.704], [0.34, 4.04, 19.271], [4.945, 7.293, 16.109], [8.634, 9.291, 24.087], [9.978, 0.826, 23.531], [2.954, 8.117, 12.918], [8.99, 2.421, 25.765], [0.32, 1.344, 18.73], [1.926, 5.66, 23.153], [4.546, 1.312, 24.212], [7.433, 4.621, 20.914], [0.66, 9.478, 16.604], [8.268, 0.95, 24.646], [5.706, 7.727, 17.989], [10.401, 9.399, 22.657], [8.392, 4.077, 24.861], [6.483, 8.155, 21.869], [4.304, 8.742, 20.35], [6.871, 10.104, 19.332], [2.549, 7.693, 23.944], [1.544, 9.624, 23.692], [6.692, 1.789, 19.177], [2.414, 4.823, 19.666], [4.326, 2.952, 16.473], [4.844, 1.047, 18.739], [6.652, 6.043, 16.162], [6.952, 8.81, 15.714], [8.311, 1.373, 17.892], [9.253, 6.192, 15.36], [9.128, 6.786, 17.096], [6.486, 3.133, 17.744], [9.438, 9.776, 18.105], [9.756, 2.78, 18.682], [4.611, 9.899, 13.835], [8.596, 2.65, 20.134], [2.668, 1.404, 19.798], [3.544, 2.158, 14.454], [2.795, 9.464, 18.403], [2.368, 9.761, 16.387], [8.67, 4.539, 15.034], [4.584, 9.485, 16.4], [0.304, 8.158, 19.016], [6.6, 5.133, 13.742], [6.234, 5.765, 19.815], [7.062, 10.457, 13.475], [4.064, 5.502, 16.403], [6.061, 10.1, 14.995], [3.968, 1.438, 21.782], [8.962, 1.325, 15.018]]}, "structure_after_r2SCAN": {"cell_angstrom": [10.5, 10.5, 31.0], "elements": "Si O O Si Si Si Si O O Si Si O Si O O O O O O Si O O Si O O O O Si O Si O Si O O O O O O Si O O O Si O Si O Si Si O Si O Si Si O O Si O O O O O O O Si O Si O O O O O O O O O O Hf O O O O O O Hf Hf O Hf Hf Hf Hf O Hf O O Hf Hf Hf O O O O O O Hf Hf O O O O O O O Hf O O Hf O O O O O Hf O Hf O O O O O O O Hf O Hf O Hf Hf O O O Hf O Hf Hf Pr O O O O Mo O O Pr Mo O O Pr O O Mo O O O Pr O O O Mo O O", "tags": "11100111110010101000110110011010100010101011100001110010100110110111010111121121121111111211121121112122112111212211122121112212122112112111221111111111111111111111111111", "positions_angstrom": [[9.957, 1.592, 13.691], [4.2, 4.166, 10.749], [3.874, 5.548, 12.914], [3.596, 3.694, 6.574], [5.059, 10.08, 8.394], [4.312, 7.108, 12.828], [2.316, 2.86, 14.136], [8.015, 0.702, 11.065], [2.871, 0.898, 16.87], [3.202, 9.654, 13.361], [6.963, 6.134, 8.162], [6.933, 4.547, 8.452], [9.636, 0.666, 10.98], [4.485, 0.013, 5.184], [5.322, 7.166, 14.114], [4.47, 0.942, 7.698], [0.946, 1.991, 14.138], [0.477, 1.61, 7.841], [4.698, 9.013, 7.246], [1.615, 8.083, 7.033], [2.326, 3.539, 12.629], [10.428, 5.973, 9.241], [4.222, 6.594, 6.527], [10.359, 4.587, 11.334], [7.953, 3.649, 10.717], [10.227, 4.294, 7.184], [6.672, 10.283, 8.561], [6.896, 10.353, 11.833], [6.411, 0.982, 16.05], [5.058, 1.201, 6.181], [10.119, 2.164, 10.62], [3.952, 9.093, 5.783], [10.102, 10.318, 9.698], [4.401, 7.62, 5.246], [2.312, 8.982, 5.824], [0.42, 6.954, 6.961], [2.304, 9.929, 14.659], [8.428, 6.353, 7.459], [4.294, 3.068, 9.569], [5.656, 6.439, 7.27], [10.1, 0.404, 12.533], [4.059, 3.789, 8.122], [4.014, 0.454, 10.884], [3.455, 1.781, 10.136], [7.208, 3.247, 9.346], [4.502, 2.638, 5.73], [7.608, 0.792, 7.662], [0.862, 3.185, 7.658], [8.03, 2.126, 8.533], [6.602, 7.311, 11.037], [2.945, 0.013, 12.022], [0.84, 4.97, 10.107], [9.959, 5.845, 7.7], [2.048, 3.235, 6.558], [7.249, 6.146, 11.876], [10.395, 0.1, 8.095], [6.821, 7.096, 9.446], [1.39, 3.783, 9.085], [3.802, 5.15, 5.926], [4.243, 9.805, 9.746], [5.472, 0.568, 11.581], [8.996, 0.065, 7.233], [9.172, 2.866, 12.948], [3.09, 4.671, 11.795], [0.916, 9.347, 7.834], [9.371, 3.345, 11.419], [5.808, 2.54, 9.635], [7.088, 8.826, 11.403], [6.688, 1.162, 6.346], [2.103, 5.596, 10.89], [2.917, 7.122, 7.442], [4.994, 7.397, 11.406], [4.46, 6.832, 22.849], [2.023, 3.191, 21.205], [8.686, 4.872, 18.829], [7.16, 0.007, 25.841], [7.442, 6.268, 18.099], [8.508, 7.62, 19.322], [9.09, 5.783, 24.201], [9.51, 5.193, 21.191], [8.641, 7.106, 14.22], [10.354, 3.743, 23.459], [3.279, 3.259, 18.53], [8.048, 8.853, 20.823], [7.998, 2.597, 16.138], [1.673, 0.498, 21.735], [2.406, 7.903, 19.921], [5.161, 6.646, 21.071], [0.724, 2.09, 22.554], [5.687, 5.583, 24.71], [9.477, 7.583, 21.993], [5.968, 1.909, 22.851], [0.731, 6.335, 15.006], [4.0, 9.175, 24.669], [5.159, 9.432, 18.698], [10.739, 5.74, 22.818], [8.026, 7.361, 23.494], [9.848, 3.24, 17.016], [6.517, 2.71, 20.971], [2.224, 3.976, 15.343], [7.072, 4.585, 25.684], [6.508, 3.296, 15.049], [0.792, 7.284, 23.965], [5.92, 9.626, 24.65], [10.305, 6.118, 19.385], [1.483, 5.701, 18.044], [7.834, 2.45, 23.751], [9.66, 9.956, 20.906], [4.199, 4.669, 21.102], [2.021, 8.265, 21.727], [2.412, 2.246, 23.585], [1.331, 6.045, 20.696], [3.164, 0.318, 23.413], [6.485, 7.654, 24.821], [3.008, 7.69, 16.256], [2.279, 5.757, 16.277], [3.703, 6.431, 19.49], [6.805, 0.039, 23.033], [5.046, 3.87, 23.687], [6.947, 5.426, 22.574], [3.933, 6.315, 25.212], [3.339, 3.908, 22.724], [0.567, 3.916, 19.355], [5.114, 7.258, 16.174], [8.968, 9.041, 24.112], [10.312, 0.575, 23.556], [3.04, 8.076, 13.015], [9.324, 2.17, 25.79], [0.555, 1.243, 18.837], [2.26, 5.409, 23.178], [4.88, 1.061, 24.237], [7.691, 4.472, 20.928], [0.868, 9.484, 16.796], [8.602, 0.699, 24.671], [5.922, 7.679, 18.026], [10.728, 9.167, 22.709], [8.726, 3.826, 24.886], [6.758, 7.907, 21.94], [4.604, 8.582, 20.391], [7.102, 10.032, 19.438], [2.883, 7.442, 23.968], [1.878, 9.373, 23.717], [6.907, 1.718, 19.186], [2.651, 4.67, 19.719], [4.514, 2.904, 16.466], [5.069, 0.97, 18.769], [6.833, 6.047, 16.209], [7.049, 8.77, 15.673], [8.513, 1.296, 17.906], [9.502, 6.209, 15.39], [9.324, 6.838, 17.09], [6.676, 3.084, 17.775], [9.703, 9.734, 18.369], [9.997, 2.688, 18.694], [4.732, 9.825, 13.879], [8.786, 2.588, 20.11], [2.92, 1.295, 19.804], [3.665, 2.07, 14.44], [3.025, 9.446, 18.542], [2.563, 9.733, 16.506], [8.888, 4.552, 15.144], [4.739, 9.443, 16.476], [0.581, 8.019, 19.12], [6.837, 5.221, 13.888], [6.51, 5.665, 19.84], [7.158, 10.464, 13.467], [4.256, 5.431, 16.391], [6.191, 10.098, 14.998], [4.283, 1.25, 21.808], [9.056, 1.309, 14.988]]}, "notes_on_the_results": {"known_limit": "Where our DFT code holds a lanthanide's 4f shell in the core, it uses pslibrary's PAW files with an added f projector. That projector was set by agreement with VASP, so a repeat in VASP isn't wholly independent. "}, "run_times": ["melt and quench of 2 cells with the learned potential PET-MAD, 64 runs (170 atoms): 4,188 to 8,327 s each on 4 vCPUs (AMD EPYC).", "r²SCAN relaxation in our DFT code, 128 runs (170 atoms): 178 to 1,289 s each on 16 vCPUs (AMD EPYC, Intel Xeon).", "HSE06 single point in our DFT code, 4 runs (170 atoms): 519 to 1,327 s each on 16 vCPUs (AMD EPYC, Intel Xeon)."]}